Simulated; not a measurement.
{"formula": "Sr2Zr3O8", "space_group": "C2/m", "property": "point defect", "of": {"defect": "Sr on Zr's site", "site": ["Zr", "4h", 0, 0.2631, 0.5]}, "method": {"name": "HSE06 supercell at one k-point, with the atoms held where r²SCAN left them after a search in PBEsol, and corrected for its size", "program": "VASP 6.6.1, with our DFT code for the band gap and the permittivities, and pydefect 0.10.1 for the correction", "known_error": "This sort of defect wasn't checked systematically, but donors' levels deeper than 0.1 eV were 0.3 eV from measured ones on average, and anion vacancies' 0.5 eV; it binds localised holes less deeply than our study in r²SCAN, by up to 2 eV in the widest gaps."}, "notes": ["This Sr has no valence electron left to give once the defect's charge is −2, so at +2 the further holes are on the host's atoms. Only the nearest neighbours are listed, so longer bonds may be left out.", "The remaining notes are on the crystal's structure and ground state.", "The gap in r²SCAN is typically 20 to 30% too narrow, by our tests."], "caution": "Some of these results are doubtful; see the notes after them.", "structure": {"cell": {"a": 11.857, "b": 6.581, "c": 5.492, "beta": 110.93}, "sites": [["Sr", "4i", 0.2801, 0, 0.842], ["Zr", "2a", 0, 0, 0], ["Zr", "4h", 0, 0.2631, 0.5], ["O", "4i", 0.0966, 0, 0.4079], ["O", "4i", 0.3972, 0, 0.5465], ["O", "8j", 0.1037, 0.2163, 0.8916]], "relaxed_in": "r²SCAN", "starting_structure": "a guess, made by putting other elements into a structure that a learned potential had relaxed, and scaling its cell"}, "values": {"host_band_gap_eV": 5.5, "stable_charges": [3, 2, -1, -2], "transition_levels": [{"charges": "+3/+2", "above_valence_band_eV": 0.43, "below_conduction_band_eV": 5.08}, {"charges": "+2/-1", "above_valence_band_eV": 0.94, "below_conduction_band_eV": 4.56}, {"charges": "-1/-2", "above_valence_band_eV": 1.33, "below_conduction_band_eV": 4.18}]}, "ground_state": {"method": "r²SCAN", "program": "our DFT code", "energy_above_hull_meV_per_atom": 62, "magnetic_order": "none"}, "notes_on_the_results": {"notes": ["Charges from +4 to −2 were calculated, in a supercell of 65 atoms whose images lie 10.0 Å apart. There, at one mean-value k-point, away from Γ, VASP relaxed 34 defect structures with PBEsol, and then, with r²SCAN, the best at each charge that the defect held. A relaxation stops, often at its first step in the second functional, once it is predicted to gain under 4 meV more in the first or 8 meV in the second, and that gain is counted. One that runs out of steps may have up to 50 meV left. The size correction (after Kumagai and Oba) uses a static permittivity of 9.8 to 19.8 by axis. Of two sites it is on the one that is lowest at a charge of −2, by 0.30 eV in PBEsol. Its other charges were started only there, and on another site its levels may differ.", "VASP then ran HSE06 on seven of the defect's structures and on the perfect cell, with the atoms held. Those are the states that were stable in r²SCAN or might become so, and the hybrid hasn't tested any other charge. The valence-band top is the perfect cell's highest level, moved by r²SCAN's step from its k-point to the true top, and the gap of 5.5 eV is HSE06's by our DFT code.", "As the Fermi level rises through the gap, the defect's charge goes from +3 to +2, then −1, then −2. (+3/+2) lies 0.43 eV above the valence-band top and 5.08 eV below the conduction-band bottom. (+2/−1) lies 0.94 eV above the valence-band top and 4.56 eV below the conduction-band bottom. It takes more than one electron at once (negative U), and there the charge +1 lies 0.24 eV higher and 0 lies 0.17 eV higher. (−1/−2) lies 1.33 eV above the valence-band top and 4.18 eV below the conduction-band bottom.", "Counting from the valence-band top, the study from r²SCAN's energies, in the same gap, has (+3/+2) at 0.48 eV; (+2/−1) unsettled at 0.75 eV; (−1/−2) at 1.66 eV. That study's energy at a charge of −1 isn't plain r²SCAN's, whose self-interaction tends to spread a carrier. The trapped hole's energy is taken from its orbital, as calculated in the same structure without that carrier.", "At a charge of −2, it has 6 O at 2.37 to 2.54 Å, where Zr had 6 O at 2.05 to 2.23 Å. At a charge of −1, with one unpaired electron and 83% of the atoms' spin on one O, it has 6 O at 2.38 to 2.53 Å, where Zr had 6 O at 2.05 to 2.23 Å. At a charge of +2, it has 5 O at 2.28 to 2.52 Å, where Zr had 6 O at 2.05 to 2.23 Å (of which 1 O is now 2.92 Å away), and lies 0.3 Å off the site, and one O atom has moved 3.2 Å off its site, and two O have formed a bond of 1.46 Å. At a charge of +3, with one unpaired electron and 72% of the atoms' spin on one O, it has 5 O at 2.36 to 2.56 Å, where Zr had 6 O at 2.05 to 2.23 Å (of which 1 O is now 2.92 Å away), and lies 0.5 Å off the site, and one O atom has moved 3.2 Å off its site, and two O have formed a bond of 1.44 Å.", "At a charge of +2, HSE06 leaves a force of 1.5 eV/Å, net of any in the perfect cell, on an atom, so that state might gain up to some tenths of an eV by relaxing. With self-interaction taken out, the study in r²SCAN traps a hole 1.66 eV from the valence-band top, at a charge of −1. Methods can differ by half an eV or more on such a carrier, even on one structure.", "In the study in r²SCAN, the last hole at a charge of +3 is bound hardly more deeply, if at all, than one that traps itself in the perfect crystal, which gains 0.77 eV with its self-interaction avoided. So it may belong or pass to the host, and that charge may not be stable. HSE06 often makes so wide a gap too narrow, by a few tenths of an eV or, in the widest, by over 2 eV, so levels may lie further from one edge or both than is given, and one just inside the true gap may be missed."]}, "run_times": {"this_property": ["Our DFT code, r²SCAN single point (13 atoms, 48 k-points): 6 s on 4 vCPUs (AMD EPYC).", "Our DFT code, HSE06 single point with band energies (13 atoms, 30 k-points, bands at 6 k-points): 82 s on 16 vCPUs (AMD EPYC).", "Our DFT code, r²SCAN single point with band energies (13 atoms, 100 k-points, bands at 4 k-points): 10 s on 4 vCPUs (AMD EPYC).", "Our DFT code, r²SCAN DFPT Γ-point phonons, permittivity and Born charges with their ground state (13 atoms, 48 k-points, further k-points of its own for the field's response): 20 s on 16 vCPUs (AMD EPYC).", "pydefect, finite-size charge corrections, 46 runs: 2 to 6 s each on 4 vCPUs, summing to 1.9 min.", "Its runs, timed or not, include those on the perfect crystal, and the semilocal search for the defect's structures."]}}